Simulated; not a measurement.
{"step": "Mo(N(CH3)2)* → Mo* + N(CH3)2*", "face": "tetragonal MoSi₂(112)", "about": "Part of a network of reactions for the thermal atomic layer deposition of MoSi2 on itself. The slab was cut from the crystal at rev-vdW-DF2's lattice (a = 3.215, c = 7.867 Å), and is 8.3 Å thick, with its lowest 57% of atoms held and Si outermost. In rev-vdW-DF2 it had the lowest surface energy of 19 endings of 9 low-index faces that aren't polar, each in its smallest cell, at chemical potentials midway between those of the film's equilibria with its two neighbouring solids. In rev-vdW-DF2's tests of this slab with Cl, CO and an adatom, a finer k-mesh than the energies' moved an energy of adsorption by up to 0.02 eV (1.8%), a wider cell (where the site was the same) by 0.03 eV (2.3%), and more held layers by 0.09 eV (7.4%), where the percentages are of those energies' mean size. Its outer atoms shift off their symmetric places, in patterns that lie within 0.02 eV a cell of one another. The film is taken to be this form of the crystal, though it may grow in another, or be amorphous.", "method": "Plane-wave PAW DFT in our DFT code. rev-vdW-DF2 made the structures and vibrations, from starts that learned potentials proposed, and r²SCAN+rVV10, optB88-vdW and RPBE are single points on those structures. optB88-vdW is close kin to rev-vdW-DF2, so their agreement shows little, and RPBE has no dispersion, so it binds large fragments too weakly. A star marks what is adsorbed. Each fragment is alone in its cell on a clean face, where a film that grows is crowded and rough. Energies are electronic, with no zero-point energy unless they say so. The slab is Mo24Si60, with its lowest 48 atoms held, in a cell of 1.24 nm² by 25 Å, with a dipole correction. Its k-mesh is 2×2 shifted for structures and 3×3 for energies, which are extrapolated from a Gaussian smearing of 0.2 eV. Each energy had a search for lower electronic states. rev-vdW-DF2's also tested for a magnet, and the other methods have spin only where it found one. Wavenumbers are with the slab held still, so by the reduced mass the stretch of a bond to one of its atoms is too low, by up to about half where that atom is much the lighter. Reactants and products are each at their lowest found, and apart, from runs that aren't among those timed here. Atoms count as bonded within 1.22 times the sum of their covalent radii plus 0.1 Å, and hollows of different stacking aren't told apart.", "search": "The learned potential PET-MAD began 18 scans and 40 guesses with the bonds half made, and refined the lowest, which it also tried at 24 other places. Another learned potential climbed from 32 copies of the lowest tops. DFT tried 3 of the lowest paths, and a lower one may exist. Moves between sites and conformers are taken to be faster than the step. One calculator jumped between all these structures, which is the likely cause of any warning on its trajectory's energy.", "known_errors": ["Against 15 barriers of small molecules on Ru, Rh, Ir and NiAl, derived from measurements (three are those of functionals that match molecular beams, one of them RPBE), the mean absolute error was 0.41 eV (46% of the mean size) in rev-vdW-DF2, 0.50 (55%) in r²SCAN+rVV10, 0.35 (39%) in optB88-vdW and 0.16 (18%) in RPBE. On average rev-vdW-DF2 put the 7 from the gas 0.56 eV (77%) too low, the 5 splittings on the surface 0.29 eV (31%) too low and the 3 recombinations 0.28 eV (22%) too high. In rev-vdW-DF2, 29 differences between them of over 0.2 eV (0.87 on average) were 58% off, and 86% had the right sign. So rev-vdW-DF2 missed our pass mark (0.2 eV and 25%, with differences under 50% off and 85% right in sign). RPBE met it. Trends between faces are barely tested. No measured case had a halogen, a precursor or a large ligand, or was on Mo or a silicide.", "In all 26 whole reactions that were checked against tabulated enthalpies (of metal halides, carbonyls and RuO₄), all four methods put the way from the gaseous precursor to the film too far uphill, by a mean 1.6 to 1.9 eV a molecule (47% to 57% of the mean size). Their spread doesn't show this error, and how it's shared among the steps is unknown.", "A random 162 steps were searched again on PET-MAD alone, about three times as hard and from another seed. In rev-vdW-DF2 its top was over 0.1 eV lower (about 14% of a typical barrier) in 24, and that much higher in 11. Only 10 of the lower ones were converged saddles that lead to the products, and those were at most 0.5 eV lower.", "As a test of the program alone, VASP made r²SCAN+rVV10 single points on the same structures for 1099 steps of smaller fragments without spin. Its barriers differed from our DFT code's by a mean 0.004 eV (0.6% of their mean size), and by at most 0.03."], "outcome": "The top is a saddle that was converged on DFT's forces, with a negative curvature along its mode. DFT relaxations from its two sides gave the structures before and after it. Those could stop at 0.05 eV/Å, so either may be a shelf and no true minimum.", "top_above_the_reactants_eV": {"rev-vdW-DF2": 0.97, "r²SCAN+rVV10": 1.13, "optB88-vdW": 0.96, "RPBE": 1.01, "range": "0.17 eV, 17% of their mean size (0.17 eV without RPBE)"}, "reaction_energy_eV": {"rev-vdW-DF2": 0.32, "r²SCAN+rVV10": 0.36, "optB88-vdW": 0.28, "RPBE": 0.14, "range": "0.22 eV, 80% of their mean size (0.08 eV without RPBE)", "signs": "agree"}, "rates": {"about": "By transition-state theory, at kT/h over the highest in free energy of the top and the two sides, with no tunnelling, diffusion or count of equivalent paths. Where two fragments meet, a constant is per site, and is to be multiplied by both coverages. The adsorbate's atoms vibrate harmonically on a rigid slab, with imaginary modes and those under 50 cm⁻¹ raised to that, which understates the entropy of what is loosely bound.", "°C": [200, 300, 400], "forward": {"rev-vdW-DF2_zero_point_change_to_the_top_eV": -0.02, "rev-vdW-DF2_prefactor_over_the_top_at_300_°C_per_s": "3.6e+12", "log10_rate_constant_per_s": {"rev-vdW-DF2": [2.4, 4.2, 5.5], "r²SCAN+rVV10": [0.8, 2.9, 4.3], "optB88-vdW": [2.6, 4.4, 5.6], "RPBE": [2.0, 3.9, 5.2], "range": [1.8, 1.5, 1.3], "range_without_RPBE": [1.8, 1.5, 1.3]}}, "backward": {"rev-vdW-DF2_zero_point_change_to_the_top_eV": -0.01, "rev-vdW-DF2_prefactor_over_the_top_at_300_°C_per_s": "3.9e+11", "log10_rate_constant_per_s": {"rev-vdW-DF2": [4.7, 5.9, 6.7], "r²SCAN+rVV10": [3.5, 4.9, 5.9], "optB88-vdW": [4.4, 5.7, 6.5], "RPBE": [2.3, 3.9, 5.1], "range": [2.4, 2.0, 1.6], "range_without_RPBE": [1.2, 1.0, 0.8]}}}, "in_rev-vdW-DF2": {"apart": {"Mo(N(CH3)2)*": "Mo to 2 Mo and 5 Si; N to 1 Si", "Mo*": "Mo to 2 Mo and 5 Si", "N(CH3)2*": "N to 1 Si"}, "along_the_path": {"before": {"eV_against_the_top_on_the_structures_mesh": -0.98, "parting_Mo1–N6_Å": 2.28, "bonded": "Mo to 2 Mo and 5 Si; N to 1 Si"}, "top": {"eV_against_the_top_on_the_structures_mesh": 0.0, "parting_Mo1–N6_Å": 3.93, "bonded": "Mo to 2 Mo and 5 Si; N to 2 Si"}, "after": {"eV_against_the_top_on_the_structures_mesh": 0.0, "parting_Mo1–N6_Å": 4.02, "bonded": "Mo to 2 Mo and 5 Si; N to 2 Si"}}, "at_the_top": {"bonds_to_the_slab_Å": {"Mo1–Si(s)": [2.46, 2.46, 2.46, 2.53, 2.54], "Mo1–Mo(s)": [3.1, 3.24], "N6–Si(s)": [1.88, 2.29]}, "own_bonds_Å": {"C2–N6": 1.47, "N6–C7": 1.47}, "bader_charge_e": -0.65, "bader_charges_e": {"Mo1": 0.05, "C2": 0.3, "N6": -1.36, "C7": 0.29}, "work_function_eV": {"clean": 4.58, "with_it": 3.94}, "d_band_centre_of_the_bonded_atoms_when_clean_eV": -0.28, "largest_move_of_a_slab_atom_Å": 0.37, "wavenumbers_cm-1": "14 112 133 169 178 188 208 212 254 277 327 484 880 1017 1062 1113 1121 1201 1376 1399 1409 1425 1437 1445 2892 2898 2952 2958 3000 3010", "structure_Å": "Mo1 0.00 0.00 0.69; C2 2.72 -3.21 2.23; H3 3.47 -2.79 1.54; H4 3.14 -4.13 2.69; H5 2.53 -2.48 3.03; N6 1.49 -3.54 1.51; C7 0.49 -4.08 2.44; H8 -0.42 -4.36 1.89; H9 0.23 -3.34 3.21; H10 0.89 -4.98 2.94; Si(s) 0.08 -0.07 -1.77; Mo(s) -0.73 2.38 -1.15; Mo(s) 2.52 -0.87 -1.15; Si(s) -1.53 -1.65 -0.48; Si(s) 1.64 1.53 -0.32; Si(s) -2.26 0.77 0.13; Si(s) 0.88 -2.33 0.20; Si(s) 1.64 -4.86 -0.36"}}, "doubts": ["Some of these results are doubtful; see the notes after them."], "notes_on_the_results": {"doubts": ["On a rigid slab the saddle has no imaginary mode, so its lowest one is left out of the rates."]}, "run_times": ["a search for a fragment's poses with the learned potential PET-MAD (94 atoms): 685 s on 16 vCPUs (AMD EPYC).", "a search for a step's saddles with the learned potential PET-MAD (94 atoms): 1,448 s on 16 vCPUs (AMD EPYC).", "rev-vdW-DF2 search for a saddle and its ends in our DFT code, with the learned potential PET-MAD choosing the steps, 2 runs (94 atoms): 641 to 933 s each on 16 vCPUs (AMD EPYC).", "rev-vdW-DF2 relaxation of a slab in our DFT code (84 atoms): 23 s on 16 vCPUs (AMD EPYC).", "rev-vdW-DF2 single point on a slab in our DFT code, with a search for lower electronic states, 3 runs (84 to 94 atoms): 16 to 401 s each on 16 vCPUs (AMD EPYC).", "r²SCAN+rVV10 single point on a slab in our DFT code, with a search for lower electronic states, 2 runs (84 to 94 atoms): 92 to 165 s each on 16 vCPUs (AMD EPYC).", "optB88-vdW single point on a slab in our DFT code, with a search for lower electronic states, 2 runs (84 to 94 atoms): 29 to 69 s each on 16 vCPUs (AMD EPYC).", "RPBE single point on a slab in our DFT code, with a search for lower electronic states, 2 runs (84 to 94 atoms): 41 to 64 s each on 16 vCPUs (AMD EPYC).", "searches for saddles and their ends with a learned potential, and not DFT (94 atoms): 14 s on one shared H100.", "rev-vdW-DF2 force constants of an adsorbate by finite differences in our DFT code, 2 runs (94 atoms): 620 to 675 s each on 16 vCPUs (AMD EPYC)."]}